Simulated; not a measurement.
{"formula": "YIr4Zn8", "space_group": "I4/mmm", "property": "Bader charges", "method": {"name": "r²SCAN, with Bader's analysis of the density", "program": "our DFT code", "known_error": "In our tests on over 100 crystals, our DFT code's and VASP's mean charges of an element differed by 0.01 e in the median, and by about 0.3 e at most, in perchlorates, where our DFT code's match a calculation with all the electrons."}, "notes": ["A Bader charge is not an oxidation state: in a salt it's usually smaller, and in an alloy it also counts how the atoms share the space.", "Our own script averages the atoms' charges, and gives any maximum of the density on a bond between two like atoms of a non-metal or metalloid to those atoms.", "Electrons between the atoms, as in an electride, count as an atom's unless the density has a maximum there.", "The values leave out spin–orbit coupling."], "structure": {"cell": {"a": 8.498, "c": 5.578}, "sites": [["Y", "2a", 0, 0, 0], ["Ir", "8f", 0.25, 0.25, 0.25], ["Zn", "8i", 0.336, 0, 0], ["Zn", "8j", 0.2736, 0.5, 0]], "relaxed_in": "r²SCAN", "starting_structure": "a calculated one from the Alexandria database"}, "values": {"mean_charges_e": {"Y": 1.8, "Ir": -1.07, "Zn": 0.31}, "mean_basin_volumes_Å3": {"Y": 15.0, "Ir": 20.5, "Zn": 13.1}}, "ground_state": {"method": "r²SCAN", "program": "our DFT code", "energy_above_hull_meV_per_atom": 33, "magnetic_order": "none"}, "run_times": {"this_property": ["Our DFT code, r²SCAN single point with Bader charges (13 atoms, 500 k-points): 48 s on 4 vCPUs (AMD EPYC)."]}}